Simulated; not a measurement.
{"formula": "Mn2Pd3Ga", "space_group": "Cmmm", "property": "Bader charges", "method": {"name": "r²SCAN, with Bader's analysis of the density", "program": "our DFT code", "known_error": "In our tests on over 100 crystals, our DFT code's and VASP's mean charges of an element differed by 0.01 e in the median, and by about 0.3 e at most, in perchlorates, where our DFT code's match a calculation with all the electrons."}, "notes": ["Sites are numbered by element in the order of the structure's list, and are given only where an element's atoms differ by 0.05 e or more.", "A Bader charge is not an oxidation state: in a salt it's usually smaller, and in an alloy it also counts how the atoms share the space.", "Our own script averages the atoms' charges, and gives any maximum of the density on a bond between two like atoms of a non-metal or metalloid to those atoms.", "Electrons between the atoms, as in an electride, count as an atom's unless the density has a maximum there.", "The remaining notes are on the crystal's structure and ground state.", "r²SCAN can give a metal moments that are too large, or that the real one lacks, and can choose the wrong order.", "r²SCAN's large moments on Mn made several metals' volumes over 5% too large in our tests."], "caution": "The crystal's structure or ground state is in some doubt; see the notes after the results.", "values": {"mean_charges_e": {"Mn": 0.81, "Pd": -0.7, "Ga": 0.5}, "charges_of_unlike_sites_e": {"Mn1": 0.8, "Mn2": 0.86, "Mn3": 0.79, "Pd1": -0.74, "Pd2": -0.69}, "mean_basin_volumes_Å3": {"Mn": 11.5, "Pd": 17.7, "Ga": 12.2}}, "structure": {"cell": {"a": 4.082, "b": 12.313, "c": 7.016}, "sites": [["Mn", "2a", 0, 0, 0], ["Mn", "2d", 0, 0, 0.5], ["Mn", "4i", 0, 0.3337, 0], ["Pd", "4l", 0, 0.5, 0.2533], ["Pd", "8n", 0, 0.1693, 0.2615], ["Ga", "4j", 0, 0.3387, 0.5]], "relaxed_in": "r²SCAN", "starting_structure": "a calculated one from the Alexandria database"}, "ground_state": {"method": "r²SCAN", "program": "our DFT code", "energy_above_hull_meV_per_atom": 26, "magnetic_order": "antiferromagnetic"}, "notes_on_the_results": {"notes": ["The remaining notes are on the crystal's structure and ground state.", "The crystal's relaxation moved far from the starting structure."]}, "run_times": {"this_property": ["Our DFT code, r²SCAN single point with Bader charges (24 atoms, 240 k-points, spin-polarised): 87 s on 16 vCPUs (Intel Xeon)."]}}